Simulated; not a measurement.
{"fragment": "Co(CH3N(CH3)CH2CHN(CH3)CH3)Cl2", "formula": "CoC6H15N2Cl2", "face": "Co(0001)", "about": "Part of a network of reactions for the thermal atomic layer deposition of Co on itself. The slab was cut from the crystal at rev-vdW-DF2's lattice (a = 2.478, c = 4.003 Å), and is 6.0 Å thick, with its lowest 50% of atoms held. It's a magnet in rev-vdW-DF2, with up to 1.7 μB on an atom, and the learned potentials that proposed its structures take no spin. In rev-vdW-DF2's tests of this slab with Cl, CO and an adatom, a finer k-mesh than the energies' moved an energy of adsorption by up to 0.02 eV (1.2%), a wider cell (where the site was the same) by 0.01 eV (0.7%), and more held layers by 0.02 eV (0.9%), where the percentages are of those energies' mean size. r²SCAN+rVV10 makes the clean slab a stronger magnet than rev-vdW-DF2 does (1.80 μB an atom against 1.67), and can stand apart on it: counted from CH₄ and H₂, it puts a C atom 0.67 eV higher, against at most 0.13 on the pure metals without spin.", "method": "Plane-wave PAW DFT. rev-vdW-DF2 made the structures and vibrations, from starts that learned potentials proposed, and r²SCAN+rVV10, optB88-vdW and RPBE are single points on those structures. optB88-vdW is close kin to rev-vdW-DF2, so their agreement shows little, and RPBE has no dispersion, so it binds large fragments too weakly. A star marks what is adsorbed. Each fragment is alone in its cell on a clean face, where a film that grows is crowded and rough. Energies are electronic, with no zero-point energy unless they say so. The slab is Co100, with its lowest 50 atoms held, in a cell of 1.33 nm² by 25 Å, with a dipole correction. Its k-mesh is 2×2 shifted for structures and 2×2 shifted for energies, which are extrapolated from a Gaussian smearing of 0.2 eV. Each energy had a search for lower electronic states. rev-vdW-DF2's also tested for a magnet, and the other methods have spin only where it found one. Free molecules and solids were relaxed in rev-vdW-DF2 too, in cells and meshes of their own, and each method has one cutoff for them and the slab. Atoms count as bonded within 1.22 times the sum of their covalent radii plus 0.1 Å, and hollows of different stacking aren't told apart. Wavenumbers are with the slab held still, so by the reduced mass the stretch of a bond to one of its atoms is too low, by up to about half where that atom is much the lighter.", "search": "The learned potential PET-MAD relaxed 112 starts, which were made by docking it at random sites. It then tried 96 changes to the lowest. Another learned potential relaxed 144 more starts. DFT relaxed 6 of the proposed structures. Its state came from none of those searches' starts, but from a second search or a saddle's descent.", "known_errors": ["Against 9 binding energies of H, O and small molecules on Ru, Rh and Ir, derived from measurements, the mean absolute error was 0.33 eV (29% of the mean size) in rev-vdW-DF2, 0.49 (43%) in r²SCAN+rVV10, 0.33 (29%) in optB88-vdW and 0.29 (25%) in RPBE. In rev-vdW-DF2, all of them were too strong. RPBE's error is mostly that of NH₃ and two alkanes, which it binds too weakly or not at all. In rev-vdW-DF2, 7 differences between them of over 0.2 eV (0.61 on average) were 25% off, and 100% had the right sign. So rev-vdW-DF2 missed our pass mark (0.2 eV and 25%, with differences under 50% off and 85% right in sign). Trends between faces are barely tested. No measured case had a halogen, a precursor or a large ligand, or was on Mo or a compound.", "In all 26 whole reactions that were checked against tabulated enthalpies (of metal halides, carbonyls and RuO₄), all four methods put the way from the gaseous precursor to the film too far uphill, by a mean 1.6 to 1.9 eV a molecule (47% to 57% of the mean size). Their spread doesn't show this error, and how it's shared among the steps is unknown.", "A random 75 early fragments were searched again, about three times as hard and from another seed. In rev-vdW-DF2 that found a state over 0.1 eV lower (3% of a mean formation energy) in 6 of them, by at most 0.8 eV. The larger ones among them had had about 50 to 65 starts on PET-MAD, where later ones have 112."], "first_starts_that_became_something_else_on_PET-MAD": {"Co(CH3N(CH3)CH2CHN(CH3)CH3)* + 2 Cl*": 20, "Co(CH3N(CH3)CH2CN(CH3)CH3)Cl* + Cl* + H*": 14, "Co(CH3N(CH3)CH2CHN(CH3)CH3)Cl* + Cl*": 10, "Co(CH3N(CH3)CH2CN(CH2)CH3)Cl* + Cl* + 2 H*": 1, "others": 3}, "formation_energy_eV": {"reaction": "Co(solid) + 6 CH4(g) + 2 NH3(g) + 2 HCl(g) → Co(CH3N(CH3)CH2CHN(CH3)CH3)Cl2* + 8.5 H2(g)", "rev-vdW-DF2": 2.87, "r²SCAN+rVV10": 2.85, "optB88-vdW": 2.58, "RPBE": 7.18, "range": "4.60 eV, 119% of their mean size (0.29 eV without RPBE)", "signs": "agree"}, "in_rev-vdW-DF2": {"bonded": "Co to 3 Co; N to 1 Co; C to 1 Co; Cl to 2 Co; Cl to 1 Co", "bonds_to_the_slab_Å": {"Co1–Co(s)": [2.21, 2.4, 2.69], "N6–Co(s)": [2.1], "C11–Co(s)": [2.02], "Cl25–Co(s)": [2.4, 2.41], "Cl26–Co(s)": [2.35]}, "own_bonds_Å": {"C2–N6": 1.48, "N6–C7": 1.48, "N6–C11": 1.51, "C11–C13": 1.53, "Co1–N16": 2.17, "C13–N16": 1.49, "N16–C17": 1.48, "N16–C21": 1.49, "Co1–Cl25": 2.42, "Co1–Cl26": 2.26}, "bader_charge_e": -0.67, "bader_charges_e": {"Co1": 0.56, "C2": 0.29, "N6": -0.93, "C7": 0.29, "C11": 0.09, "C13": 0.3, "N16": -0.94, "C17": 0.29, "C21": 0.29, "Cl25": -0.56, "Cl26": -0.57}, "work_function_eV": {"clean": 5.22, "with_it": 3.87}, "d_band_centre_of_the_bonded_atoms_when_clean_eV": -1.39, "moment_of_the_cell_μB": {"clean": 165.6, "with_it": 166.75}, "largest_move_of_a_slab_atom_Å": 0.16, "wavenumbers_cm-1": "40 56 66 79 89 112 123 151 155 162 167 190 192 205 210 230 233 268 275 286 302 316 320 353 428 438 466 486 501 558 771 834 889 928 955 991 999 1024 1061 1071 1080 1111 1138 1152 1176 1206 1217 1284 1319 1356 1377 1383 1401 1405 1408 1420 1424 1430 1435 1437 1445 1451 1455 2796 2878 2880 2884 2895 2904 2942 2963 2973 2992 3000 3004 3011 3031 3047", "poses_and_their_eV_above_it_on_the_structures_mesh": [["Co to 3 Co; N to 1 Co; C to 1 Co; Cl to 2 Co; Cl to 1 Co", 0.0], ["Co to 3 Co; C to 1 Co; N to 1 Co; Cl to 1 Co; Cl to 2 Co", 0.56]], "structure_Å": "Co1 0.00 0.00 1.83; C2 3.14 4.43 2.79; H3 3.04 4.23 3.87; H4 3.85 5.25 2.64; H5 3.54 3.53 2.29; N6 1.84 4.81 2.19; C7 1.30 5.95 2.98; H8 2.02 6.78 2.95; H9 1.12 5.65 4.03; H10 0.35 6.29 2.53; C11 0.84 3.69 2.07; H12 -0.14 4.17 2.24; C13 1.04 2.64 3.17; H14 1.07 3.18 4.15; H15 2.00 2.12 3.05; N16 0.00 1.58 3.31; C17 -1.35 2.18 3.42; H18 -1.38 2.93 4.24; H19 -2.08 1.39 3.63; H20 -1.64 2.66 2.47; C21 0.28 0.86 4.58; H22 1.29 0.44 4.54; H23 -0.45 0.05 4.70; H24 0.21 1.55 5.44; Cl25 2.39 -0.33 2.09; Cl26 -1.75 -1.27 2.50; Co(s) -1.69 -1.24 0.16; Co(s) -0.48 1.01 -0.08; Co(s) 0.81 -1.29 -0.02; Co(s) 2.02 5.19 0.14; Co(s) 0.79 3.07 0.15; Co(s) 2.02 0.91 0.07; Co(s) 3.28 -1.26 0.05"}, "doubts": ["Some of these results are doubtful; see the notes after them."], "notes_on_the_results": {"doubts": ["In DFT 4 of its 6 starts didn't stay whole, and the lowest of those became Co(CH3N(CH3)CH2CHN(CH3)CH3)Cl* + Cl*, so this minimum may be a high and short-lived one, whose energy is no guide to how strongly the face binds it."]}, "run_times": ["a search for a fragment's poses with the learned potential PET-MAD (126 atoms): 2,029 s on 16 vCPUs (Intel Xeon).", "relaxations with a learned potential, and not DFT (126 atoms): 42 s on one shared H100.", "rev-vdW-DF2 relaxation of a slab, 7 runs (100 to 126 atoms): 225 to 4,644 s each on 16 vCPUs (AMD EPYC, AMD EPYC 9755, Intel Xeon).", "rev-vdW-DF2 single point on a slab, with a search for lower electronic states, 3 runs (100 to 126 atoms): 552 to 685 s each on 16 vCPUs (AMD EPYC 9755, Intel Xeon).", "r²SCAN+rVV10 single point on a slab, with a search for lower electronic states, 2 runs (100 to 126 atoms): 836 to 1,596 s each on 16 vCPUs (AMD EPYC 9755, Intel Xeon).", "optB88-vdW single point on a slab, with a search for lower electronic states, 2 runs (100 to 126 atoms): 289 to 828 s each on 16 vCPUs (AMD EPYC, AMD EPYC 9755).", "RPBE single point on a slab, with a search for lower electronic states, 2 runs (100 to 126 atoms): 297 to 646 s each on 16 vCPUs (AMD EPYC, AMD EPYC 9755).", "rev-vdW-DF2 force constants of an adsorbate by finite differences in the DFT code, 5 runs (126 atoms): 3,315 to 5,002 s each on 16 vCPUs (AMD EPYC 9755)."]}